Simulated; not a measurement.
{"formula": "Li2CdSn", "space_group": "F-43m", "property": "orbital make-up of the electronic states", "method": {"name": "r²SCAN, with Löwdin's projections of the states", "program": "our DFT code", "known_error": "In our tests on 61 crystals, our DFT code and VASP agreed within 0.05 eV on a centre and 1 point on a share nine times in ten, but another choice of orbitals often changes a share by 10 to 60% of itself, and typically moves a centre by 0.1 eV, or by 0.3 for an early metal's d and 0.7 for a metal's p."}, "notes": ["Our DFT code projects the states on free atoms' orbitals, made orthogonal by Löwdin's method, and our own script averages over energy, so counts and shares are approximate.", "A shell's centre is the mean energy of the middle 80% of its filled states, over all its element's atoms, and its marks are the means around their 10% and 90% points. Its count includes its share of the bonds, so a formally empty shell has one too.", "In our tests against measurement (in arXiv:1505.05245 and arXiv:2007.11150), r²SCAN put the d states of Zn and Cd 1.6 to 3.2 eV too high.", "Energies are from the Fermi level, and states are counted down to −17 eV. A shell may have gaps between its marks, so its centre is a mean and needn't be a level. Weight in a distant band can pull a mark far out, and the centre too.", "Densities of states are of both spins, and are converged to about 5%, except beside narrow peaks and in dips. Those at the Fermi level are averaged over about 0.1 eV, so beside a steep edge they take in its tail.", "These states are calculated without spin–orbit coupling, which would split Sn 5p."], "caution": "Some of these results are doubtful; see the notes after them.", "structure": {"cell": {"a": 6.768}, "sites": [["Li", "4a", 0, 0, 0], ["Li", "4c", 0.25, 0.25, 0.25], ["Cd", "4b", 0.5, 0.5, 0.5], ["Sn", "4d", 0.75, 0.75, 0.75]], "relaxed_in": "r²SCAN", "starting_structure": "a calculated one from the Materials Cloud three-dimensional crystals database, as copied in the data set Massive Atomic Diversity"}, "values": {"filled_shells": {"Cd 4d": {"electrons_per_atom": 10.0, "centre_eV": -10.1, "lower_mark_eV": -10.4, "upper_mark_eV": -9.9}, "Sn 5s": {"electrons_per_atom": 1.6, "centre_eV": -8.21, "lower_mark_eV": -10.4, "upper_mark_eV": -4.1}, "Sn 5p": {"electrons_per_atom": 4.2, "centre_eV": -3.09, "lower_mark_eV": -5.6, "upper_mark_eV": -1.3}}, "states_at_the_fermi_level_per_eV_per_atom": 0.035, "mean_states_per_eV_per_atom_in_ranges_from_the_fermi_level": {"−1.5 to 0 eV": 0.12, "−0.3 to 0 eV": 0.03, "0 to 0.3 eV": 0.066, "0 to 1.5 eV": 0.39}, "shares_at_the_fermi_level_percent": {"Sn 5p": 35, "Sn 5s": 8, "Cd 4d": 2, "the rest": 55}, "states_at_the_fermi_level_per_eV_per_atom_of_its_element": {"Cd 4d": 0.002, "Sn 5s": 0.011, "Sn 5p": 0.05}}, "ground_state": {"method": "r²SCAN", "program": "our DFT code", "energy_above_hull_meV_per_atom": 0, "magnetic_order": "none"}, "notes_on_the_results": {"notes": ["Within 1.5 eV of the Fermi level the density of states, per eV and atom and averaged over about 0.1 eV, is highest (0.67) at +0.85 eV. Within 1.5 eV of the Fermi level it is lowest (0.021) at −0.05 eV.", "The rest of the states lies in shells that aren't named, such as most elements' outer s, or in no orbital, as between the atoms. At the Fermi level it is so large that the named shells are a poor description. Most metals' empty p shells aren't projected on, so their neighbours' counts and shares take in part of that weight.", "The remaining notes are on the crystal's structure and ground state.", "Learned potentials relaxed some other structures of this formula and put them higher, and DFT didn't calculate them, so one may still be lower.", "The ground state's bands, in r²SCAN, touch or overlap only slightly, and that functional can close a real gap."]}, "run_times": {"this_property": ["Our DFT code, r²SCAN single point with density of states (4 atoms, 9×9×9 k-mesh, 17×17×17 k-mesh for the density of states): 10 s on 4 vCPUs (AMD EPYC)."]}}